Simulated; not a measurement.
{"formula": "Nb2Ga", "space_group": "I4/mcm", "property": "optical response and colour of a metal", "method": {"name": "r²SCAN", "program": "dft", "known_error": "In our tests on 21 metals, its reflectance near 633 nm missed the measured one by 4 percentage points in the median, but by 19 to 28 in copper, TiN and AuAl₂, and in an earlier test by 38 in VN."}, "notes": ["The spectrum is that of independent particles, without local fields or spin–orbit coupling. The free electrons' damping isn't calculated, but taken as 0.1 eV. The transitions between bands are smeared by 0.1 eV, and their lifetimes, which would smooth peaks and dips, are left out.", "A reflectance is a flat surface's at normal incidence, and the colour is that of its mirror reflection in daylight. They and ε are means over polarisations. The film is free-standing and has that mean ε, and the sunlight is AM1.5G. The sphere is far smaller than the wavelength, and a value for a range is a mean over photon energy.", "The lowest plasmon is taken as the first energy at which ε₁ rises through zero with an ε₂ under 2, or under 5 if that zero is sharp. The strongest peak of energy loss can lie far higher."], "caution": "The crystal's structure or ground state is in some doubt; see the notes after the results.", "structure": {"cell": {"a": 6.276, "c": 5.19}, "sites": [["Nb", "8h", 0.1554, 0.6554, 0], ["Ga", "4a", 0, 0, 0.25]], "relaxed_in": "r²SCAN", "starting_structure": "a calculated one from the Alexandria database"}, "values": {"unscreened_plasma_energy_of_free_electrons_eV": 3.86, "least_unscreened_plasma_energy_over_polarisations_eV": 3.52, "polarisation_of_plasmon_and_onset": "along c", "lowest_plasmon_eV": 6.27, "interband_onset_eV": null, "reflectance_percent": {"450 nm": 54, "550 nm": 55, "633 nm": 57, "650 nm": 58}, "permittivity_at_633_nm": {"ε1": 1.1, "ε2": 25}, "interband_ε2": {"0.5 eV": 49, "0.75 eV": 45, "1 eV": 34, "1.25 eV": 34, "1.5 eV": 31, "2 eV": 24, "3 eV": 16, "5 eV": 12}, "colour_CIELAB": {"L*": 79, "a*": -1, "b*": 1, "C*": 1}, "sunlight_absorbed_by_an_opaque_piece_percent": 41, "daylight_through_a_10_nm_film_percent": 18, "width_of_hyperbolic_range_eV": 0.0, "absorption_of_a_small_sphere_in_water_um2_per_um3": {"400 to 700 nm": 13, "700 to 1350 nm": 4.0}, "mean_interband_ε2_from_800_to_2500_nm": 38}, "ground_state": {"method": "r²SCAN", "program": "dft", "energy_above_hull_meV_per_atom": 39, "magnetic_order": "none"}, "notes_on_the_results": {"notes": ["The free electrons' plasma energy is 3.86 eV (3.5 across c and 4.5 along c). The plasmon is given for light polarised along c, where the crystal conducts best. That polarisation's ε₁ first rises through zero at 2.10 eV, but with an ε₂ of 17 that is too damped to count as a plasmon. The lowest zero that is sharp, or has little loss, is the plasmon at 6.27 eV. By axis, the lowest plasmons are: none under 8 eV (a zero at 0.54 eV is too damped) across c and 6.27 eV (a zero at 2.10 eV is too damped) along c.", "Up to 8 eV, the mean ε₂ of the transitions between bands has a local peak of 8.2 at 7.5 eV. For light polarised along c, the ε₂ of the transitions between bands is already over 1 at 0.3 eV, the lowest energy that is looked at, so no onset is given. A clear window, in which it stays under 1 just above the plasmon, is looked for only where the plasmon lies under 5 eV.", "At 633 nm, by axis, ε is 3.1 + 28i across c and −2.9 + 18i along c.", "The absorption of a small sphere of it in water has no strong, clear peak between 0.5 and 5 eV, but rises to 45 μm² per μm³ by 5 eV. The sphere's plasmon needs ε₁ near −3.5 and a small ε₂.", "From 0.54 eV to 2.10 eV, ε₁ is negative for one polarisation and positive for another, and that is the widest of several such stretches. But to count as hyperbolic it has to be larger in size than ε₂ in both, and no such range is 0.05 eV wide. Within that stretch it comes nearest at 0.97 eV, where ε is 11 + 35i across c and −11 + 38i along c.", "The remaining notes are on the crystal's structure and ground state.", "Another structure of this formula, one built by analogy with a form of Nb₂Al, in space group P4_2/mnm, lies 26 meV per atom below the crystal."]}, "run_times": {"this_property": ["r²SCAN single point with independent-particle optics (6 atoms, 9×9×9 k-mesh, 91 bands, k·p interpolation between the k-points): 62 s on 4 vCPUs (AMD EPYC)."]}}